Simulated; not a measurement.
{"formula": "Li5Br4Cl", "space_group": "P3m1", "property": "band gap", "method": {"name": "HSE06, without phonons or spin–orbit coupling, but for the values that name the coupling", "program": "dft"}, "notes": ["The change that spin–orbit coupling makes to the gap is from HSE06 made self-consistent with it."], "values": {"band_gap_eV": 6.1, "gap_type": "direct", "valence_top_at": "Γ", "conduction_bottom_at": "Γ", "least_direct_gap_eV": 6.1, "band_gap_with_spin_orbit_eV": 5.92, "least_direct_gap_with_spin_orbit_eV": 5.92}, "structure": {"cell": {"a": 4.107, "c": 32.993}, "sites": [["Li", "1a", 0, 0, 0], ["Li", "1a", 0, 0, 0.1928], ["Li", "1a", 0, 0, 0.3854], ["Li", "1a", 0, 0, 0.5902], ["Li", "1a", 0, 0, 0.795], ["Li", "1b", "1/3", "2/3", 0.0901], ["Li", "1b", "1/3", "2/3", 0.2829], ["Li", "1b", "1/3", "2/3", 0.4878], ["Li", "1b", "1/3", "2/3", 0.6926], ["Li", "1b", "1/3", "2/3", 0.8974], ["Br", "1a", 0, 0, 0.1156], ["Br", "1a", 0, 0, 0.3084], ["Br", "1a", 0, 0, 0.5132], ["Br", "1a", 0, 0, 0.718], ["Br", "1a", 0, 0, 0.9228], ["Br", "1b", "1/3", "2/3", 0.4108], ["Br", "1b", "1/3", "2/3", 0.6156], ["Br", "1b", "1/3", "2/3", 0.8204], ["Cl", "1b", "1/3", "2/3", 0.0189], ["Cl", "1b", "1/3", "2/3", 0.2117]], "relaxed_in": "r²SCAN", "starting_structure": "a calculated one from the Alexandria database"}, "ground_state": {"method": "r²SCAN", "program": "dft", "energy_above_hull_meV_per_atom": 5, "band_gap_eV": 5.56, "magnetic_order": "none"}, "notes_on_the_results": {"on_the_method": {"known_error": "In our tests on 19 halides to which it gave over 6 eV, HSE06 was 2 eV narrower than the measured gap on average."}}, "run_times": {"this_property": ["HSE06 single point with band energies, 2 runs (20 atoms): 24 s (16 k-points, bands at 4 k-points) and 65 s (25 k-points, bands at 5 k-points) on 16 vCPUs (Intel Xeon).", "r²SCAN+SOC single point with band energies (20 atoms, 25 k-points, with a search for the band edges over many further k-points): 11 s on 16 vCPUs (Intel Xeon).", "HSE06+SOC single point (20 atoms, 16 k-points): 52 s on 16 vCPUs (AMD EPYC).", "Together these used 41 vCPU-minutes."]}}